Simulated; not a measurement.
{"formula": "Ba2Pd4Zn3Ga", "space_group": "P-4m2", "property": "plasma frequency and Fermi velocity", "method": {"name": "r²SCAN", "program": "The DFT code and BoltzTraP2 26.3.1", "known_error": "In our tests on 28 metals, its plasma frequencies missed the measured ones by 13% in the median and were mostly too high, most of all in the magnets Fe and FeSn, at 1.7 and 2.6 times the measured."}, "notes": ["BoltzTraP2 interpolated the bands from 654 irreducible k-points. The sums over the Fermi surface are at 300 K, without spin–orbit coupling. The plasma frequency is Drude's, unscreened. All electrons are taken to have one mean free path λ, which isn't calculated. Correlations that make electrons heavier are left out."], "values": {"plasma_frequency_eV": 3.74, "rms_fermi_velocity_1e5_m_per_s": 4.82, "resistivity_times_mean_free_path_1e-16_ohm_m2": 19.1, "lowest_plasma_frequency_eV": 2.55, "highest_plasma_frequency_eV": 4.2, "resistivity_times_mean_free_path_along_best_axis_1e-16_ohm_m2": 15.4, "resistivity_times_mean_free_path_along_worst_axis_1e-16_ohm_m2": 36.7}, "structure": {"cell": {"a": 4.499, "c": 10.393}, "sites": [["Ba", "2g", 0, 0.5, 0.2425], ["Pd", "1a", 0, 0, 0], ["Pd", "1b", 0.5, 0.5, 0], ["Pd", "2g", 0, 0.5, 0.6196], ["Zn", "1c", 0.5, 0.5, 0.5], ["Zn", "2g", 0, 0.5, 0.8769], ["Ga", "1d", 0, 0, 0.5]], "relaxed_in": "r²SCAN", "starting_structure": "a calculated one from the Alexandria database"}, "ground_state": {"method": "r²SCAN", "program": "dft", "energy_above_hull_meV_per_atom": 49, "magnetic_order": "none"}, "notes_on_the_results": {"notes": ["The plasma frequency is 4.20 eV in the ab plane and 2.55 along c, with a root mean square of 3.74. On their own k-mesh, these sums have 0.48 states per eV and atom at the Fermi level.", "The resistivity times λ is 15.4 × 10⁻¹⁶ Ω m² in the ab plane and 36.7 along c, with a harmonic mean of 19.1."]}, "run_times": {"this_property": ["r²SCAN single point with band energies (10 atoms, 216 k-points, bands at 50 k-points): 35 s on 4 vCPUs (AMD EPYC).", "r²SCAN single point with band energies, 6 runs (10 atoms, 216 k-points): from 17 s (bands at 105 k-points) to 38 s (bands at 320 k-points) on 16 vCPUs (AMD EPYC), summing to 3.2 min.", "BoltzTraP2, band interpolation and Boltzmann transport, 4 runs (10 atoms, 9 bands): from 5 s (50 irreducible k-points) to 10 s (654 irreducible k-points) on 4 vCPUs (AMD EPYC), summing to 26 s.", "Together these used 55 vCPU-minutes."]}}